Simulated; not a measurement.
{"formula": "LaInSn6", "space_group": "P4/mmm", "property": "orbital make-up of the electronic states", "method": {"name": "r²SCAN, with Löwdin's projections of the states", "program": "our DFT code", "known_error": "In our tests on 61 crystals, our DFT code and VASP agreed within 0.05 eV on a centre and 1 point on a share nine times in ten, but another choice of orbitals often changes a share by 10 to 60% of itself, and typically moves a centre by 0.1 eV, or by 0.3 for an early metal's d and 0.7 for a metal's p."}, "notes": ["Our DFT code projects the states on free atoms' orbitals, made orthogonal by Löwdin's method, and our own script averages over energy, so counts and shares are approximate.", "A shell's centre is the mean energy of the middle 80% of its filled states, over all its element's atoms, and its marks are the means around their 10% and 90% points. Its count includes its share of the bonds, so a formally empty shell has one too.", "Energies are from the Fermi level, and states are counted down to −12 eV, or −17 for La 5d, In 5s, In 5p, Sn 5s and Sn 5p. A shell may have gaps between its marks, so its centre is a mean and needn't be a level. Weight in a distant band can pull a mark far out, and the centre too.", "Densities of states are of both spins, and are converged to about 5%, except beside narrow peaks and in dips. Those at the Fermi level are averaged over about 0.1 eV, so beside a steep edge they take in its tail.", "The rest of the states lies in shells that aren't named, such as most elements' outer s, or in no orbital, as between the atoms. Most metals' empty p shells aren't projected on, so their neighbours' counts and shares take in part of that weight.", "The d shell of La is wide enough to take in part of the neighbours' states, so its weight in the filled states and at the Fermi level can be too high.", "The f shell of La is empty in the free atom, so its count is mixed in from other states, and its weight in the filled states and at the Fermi level depends much on the projection.", "These states are calculated without spin–orbit coupling, which would split In 5p and Sn 5p.", "The remaining notes are on the crystal's structure and ground state.", "r²SCAN puts grey tin, the reference for Sn, about 0.1 eV per atom too far below white tin, the metal (against the real difference in Mehl et al., arXiv:2010.07168). So a metal's formation energy can be about 0.1 eV too high for each Sn atom, as our fit to measured intermetallics also finds, with a wide scatter. That changes its energy above the hull only where elemental Sn is a competing phase."], "values": {"filled_shells": {"La 5d": {"electrons_per_atom": 2.4, "centre_eV": -2.38, "lower_mark_eV": -7.0, "upper_mark_eV": -0.4}, "La 4f": {"electrons_per_atom": 0.2, "centre_eV": -1.32, "lower_mark_eV": -4.7, "upper_mark_eV": -0.2}, "In 5s": {"electrons_per_atom": 1.4, "centre_eV": -4.39, "lower_mark_eV": -9.2, "upper_mark_eV": -0.6}, "In 5p": {"electrons_per_atom": 1.6, "centre_eV": -4.96, "lower_mark_eV": -9.5, "upper_mark_eV": -1.0}, "Sn 5s": {"electrons_per_atom": 1.6, "centre_eV": -6.7, "lower_mark_eV": -9.7, "upper_mark_eV": -2.3}, "Sn 5p": {"electrons_per_atom": 2.4, "centre_eV": -2.93, "lower_mark_eV": -7.8, "upper_mark_eV": -0.6}}, "states_at_the_fermi_level_per_eV_per_atom": 0.37, "mean_states_per_eV_per_atom_in_ranges_from_the_fermi_level": {"−1.5 to 0 eV": 0.52, "−0.3 to 0 eV": 0.48, "0 to 0.3 eV": 0.45, "0 to 1.5 eV": 0.55}, "shares_at_the_fermi_level_percent": {"Sn 5p": 56, "La 5d": 15, "Sn 5s": 9, "In 5s": 8, "La 4f": 4, "In 5p": 4, "the rest": 4}, "states_at_the_fermi_level_per_eV_per_atom_of_its_element": {"La 5d": 0.43, "La 4f": 0.12, "In 5s": 0.25, "In 5p": 0.11, "Sn 5s": 0.046, "Sn 5p": 0.28}}, "structure": {"cell": {"a": 6.889, "c": 4.605}, "sites": [["La", "1a", 0, 0, 0], ["In", "1c", 0.5, 0.5, 0], ["Sn", "2f", 0, 0.5, 0], ["Sn", "4k", 0.2665, 0.2665, 0.5]], "relaxed_in": "r²SCAN", "starting_structure": "a calculated one from the Alexandria database"}, "ground_state": {"method": "r²SCAN", "program": "our DFT code", "energy_above_hull_meV_per_atom": 119, "magnetic_order": "none"}, "notes_on_the_results": {"notes": ["Within 1.5 eV of the Fermi level the density of states, per eV and atom and averaged over about 0.1 eV, is highest (0.73) at +1.10 eV. Within 1.5 eV of the Fermi level it is lowest (0.34) at +0.05 eV."]}, "run_times": {"this_property": ["Our DFT code, r²SCAN single point with density of states (8 atoms, 200 k-points, 1,400-point k-mesh for the density of states): 16 s on 16 vCPUs (AMD EPYC)."]}}